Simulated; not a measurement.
{"series": "Ions by the loss of OMe from Ga(OMe)2X, in the gas", "what_changes": "the ligand X", "about": "These values are gathered from the members' own records, and the series may have further members that aren't given here. A pair of members is compared in the methods that have both. The methods disagree on it if two put it in opposite orders, each by more than any stated margin, and it's otherwise too close to tell if one is within that margin. Signs are counted likewise. A percentage is null where the mean size is within the margin. Agreement between methods doesn't show that they're right.", "quantities": [{"quantity": "the threshold at 0 K of dissociative attachment, with the electron on what is lost, in eV", "methods_and_checks": ["A threshold is the least energy that an electron has to bring for the parts at rest, with no barrier or resonance calculated, and a negative one means that the step gives out energy. Single points in PySCF, in a triple-zeta basis with diffuse functions (quadruple zeta for CCSD(T)), on ωB97X-D3(BJ) structures, with a shared spin–orbit shift and, unless the value is vertical, zero-point energy. A member may never have been made. Each ion has the lowest form that any start reached. Other isomers weren't searched for, and may lie lower. Thresholds of attachment aren't checked against measurements."], "members": [{"member": "e⁻ + GaH(OMe)2 → GaH(OMe) + OCH3⁻ (X = H)", "ωB97M-V": 2.34, "PBE0-D3(BJ)": 2.25, "r²SCAN-D4": 2.21, "B2GP-PLYP-D3(BJ)": 2.42, "CCSD(T)": 2.46}, {"member": "e⁻ + GaMe(OMe)2 → GaMe(OMe) + OCH3⁻ (X = Me)", "ωB97M-V": 2.34, "PBE0-D3(BJ)": 2.26, "r²SCAN-D4": 2.21, "B2GP-PLYP-D3(BJ)": 2.4, "CCSD(T)": 2.47}, {"member": "e⁻ + Ga(OMe)3 → Ga(OMe)2 + OCH3⁻ (X = OMe, methoxo)", "ωB97M-V": 2.18, "PBE0-D3(BJ)": 2.08, "r²SCAN-D4": 2.01, "B2GP-PLYP-D3(BJ)": 2.26, "CCSD(T)": 2.35}], "agreement": {"margin": 0.05, "all methods": {"on_each_member's_sign": {"agree": 3, "disagree": 0}, "on_each_pair's_order": {"agree": 2, "disagree": 0, "too_close_to_tell": 1}}, "PBE0-D3(BJ) against ωB97M-V": {"on_each_member's_sign": {"agree": 3, "disagree": 0}, "on_each_pair's_order": {"agree": 2, "disagree": 0, "too_close_to_tell": 1}, "mean_difference": -0.09, "mean_absolute_difference_as_percent_of_the_mean_size": 3.9, "mean_absolute_difference_in_changes_between_members_as_percent_of_their_mean_size": 12.5}, "r²SCAN-D4 against ωB97M-V": {"on_each_member's_sign": {"agree": 3, "disagree": 0}, "on_each_pair's_order": {"agree": 2, "disagree": 0, "too_close_to_tell": 1}, "mean_difference": -0.143, "mean_absolute_difference_as_percent_of_the_mean_size": 6.3, "mean_absolute_difference_in_changes_between_members_as_percent_of_their_mean_size": 25.0}, "B2GP-PLYP-D3(BJ) against ωB97M-V": {"on_each_member's_sign": {"agree": 3, "disagree": 0}, "on_each_pair's_order": {"agree": 2, "disagree": 0, "too_close_to_tell": 1}, "mean_difference": 0.0733, "mean_absolute_difference_as_percent_of_the_mean_size": 3.2, "mean_absolute_difference_in_changes_between_members_as_percent_of_their_mean_size": 12.5}, "CCSD(T) against ωB97M-V": {"on_each_member's_sign": {"agree": 3, "disagree": 0}, "on_each_pair's_order": {"agree": 2, "disagree": 0, "too_close_to_tell": 1}, "mean_difference": 0.14, "mean_absolute_difference_as_percent_of_the_mean_size": 6.1, "mean_absolute_difference_in_changes_between_members_as_percent_of_their_mean_size": 31.2}}}, {"quantity": "the threshold at 0 K of dissociative ionisation, in eV", "methods_and_checks": ["A threshold is the least energy that an electron has to bring for the parts at rest, with no barrier or resonance calculated, and a negative one means that the step gives out energy. Single points in PySCF, in a triple-zeta basis with diffuse functions (quadruple zeta for CCSD(T)), on ωB97X-D3(BJ) structures, with a shared spin–orbit shift and, unless the value is vertical, zero-point energy. A member may never have been made. Each ion has the lowest form that any start reached. Other isomers weren't searched for, and may lie lower. The check that follows covers only the members that are marked as within it. On 16 measured thresholds of dissociative ionisation (of halomethanes, three hydrides and three carbonyls), ωB97M-V is off by a mean of 0.25 eV (2.1%), which passes the limit of 3% that was set beforehand, as do its trends."], "members": [{"member": "e⁻ + GaH(OMe)2 → GaH(OMe)⁺ + OCH3 + 2 e⁻ (X = H)", "ωB97M-V": 10.86, "PBE0-D3(BJ)": 10.75, "r²SCAN-D4": 10.82, "B2GP-PLYP-D3(BJ)": 10.93, "CCSD(T)": 11.07}, {"member": "e⁻ + GaMe(OMe)2 → GaMe(OMe)⁺ + OCH3 + 2 e⁻ (X = Me)", "ωB97M-V": 10.36, "PBE0-D3(BJ)": 10.23, "r²SCAN-D4": 10.29, "B2GP-PLYP-D3(BJ)": 10.42, "CCSD(T)": 10.6}, {"member": "e⁻ + Ga(OMe)3 → Ga(OMe)2⁺ + OCH3 + 2 e⁻ (X = OMe, methoxo)", "ωB97M-V": 11.04, "PBE0-D3(BJ)": 10.89, "r²SCAN-D4": 10.92, "B2GP-PLYP-D3(BJ)": 11.06, "CCSD(T)": 11.24}], "agreement": {"margin": 0.05, "all methods": {"on_each_member's_sign": {"agree": 3, "disagree": 0}, "on_each_pair's_order": {"agree": 3, "disagree": 0}}, "PBE0-D3(BJ) against ωB97M-V": {"on_each_member's_sign": {"agree": 3, "disagree": 0}, "on_each_pair's_order": {"agree": 3, "disagree": 0}, "mean_difference": -0.13, "mean_absolute_difference_as_percent_of_the_mean_size": 1.2, "mean_absolute_difference_in_changes_between_members_as_percent_of_their_mean_size": 5.9}, "r²SCAN-D4 against ωB97M-V": {"on_each_member's_sign": {"agree": 3, "disagree": 0}, "on_each_pair's_order": {"agree": 3, "disagree": 0}, "mean_difference": -0.0767, "mean_absolute_difference_as_percent_of_the_mean_size": 0.7, "mean_absolute_difference_in_changes_between_members_as_percent_of_their_mean_size": 11.8}, "B2GP-PLYP-D3(BJ) against ωB97M-V": {"on_each_member's_sign": {"agree": 3, "disagree": 0}, "on_each_pair's_order": {"agree": 3, "disagree": 0}, "mean_difference": 0.05, "mean_absolute_difference_as_percent_of_the_mean_size": 0.5, "mean_absolute_difference_in_changes_between_members_as_percent_of_their_mean_size": 7.4}, "CCSD(T) against ωB97M-V": {"on_each_member's_sign": {"agree": 3, "disagree": 0}, "on_each_pair's_order": {"agree": 3, "disagree": 0}, "mean_difference": 0.217, "mean_absolute_difference_as_percent_of_the_mean_size": 2.0, "mean_absolute_difference_in_changes_between_members_as_percent_of_their_mean_size": 5.9}}}, {"quantity": "the threshold at 0 K of dissociative attachment, with the electron on what remains, in eV", "methods_and_checks": ["A threshold is the least energy that an electron has to bring for the parts at rest, with no barrier or resonance calculated, and a negative one means that the step gives out energy. Single points in PySCF, in a triple-zeta basis with diffuse functions (quadruple zeta for CCSD(T)), on ωB97X-D3(BJ) structures, with a shared spin–orbit shift and, unless the value is vertical, zero-point energy. A member may never have been made. Each ion has the lowest form that any start reached. Other isomers weren't searched for, and may lie lower. Thresholds of attachment aren't checked against measurements."], "members": [{"member": "e⁻ + GaH(OMe)2 → GaH(OMe)⁻ + OCH3 (X = H)", "ωB97M-V": 2.25, "PBE0-D3(BJ)": 2.18, "r²SCAN-D4": 2.19, "B2GP-PLYP-D3(BJ)": 2.5, "CCSD(T)": 2.47}, {"member": "e⁻ + GaMe(OMe)2 → GaMe(OMe)⁻ + OCH3 (X = Me)", "ωB97M-V": 2.33, "PBE0-D3(BJ)": 2.28, "r²SCAN-D4": 2.26, "B2GP-PLYP-D3(BJ)": 2.52, "CCSD(T)": 2.52}, {"member": "e⁻ + Ga(OMe)3 → Ga(OMe)2⁻ + OCH3 (X = OMe, methoxo)", "ωB97M-V": 1.38, "PBE0-D3(BJ)": 1.34, "r²SCAN-D4": 1.31, "B2GP-PLYP-D3(BJ)": 1.62, "CCSD(T)": 1.65}], "agreement": {"margin": 0.05, "all methods": {"on_each_member's_sign": {"agree": 3, "disagree": 0}, "on_each_pair's_order": {"agree": 2, "disagree": 0, "too_close_to_tell": 1}}, "PBE0-D3(BJ) against ωB97M-V": {"on_each_member's_sign": {"agree": 3, "disagree": 0}, "on_each_pair's_order": {"agree": 3, "disagree": 0}, "mean_difference": -0.0533, "mean_absolute_difference_as_percent_of_the_mean_size": 2.7, "mean_absolute_difference_in_changes_between_members_as_percent_of_their_mean_size": 3.2}, "r²SCAN-D4 against ωB97M-V": {"on_each_member's_sign": {"agree": 3, "disagree": 0}, "on_each_pair's_order": {"agree": 3, "disagree": 0}, "mean_difference": -0.0667, "mean_absolute_difference_as_percent_of_the_mean_size": 3.4, "mean_absolute_difference_in_changes_between_members_as_percent_of_their_mean_size": 1.1}, "B2GP-PLYP-D3(BJ) against ωB97M-V": {"on_each_member's_sign": {"agree": 3, "disagree": 0}, "on_each_pair's_order": {"agree": 2, "disagree": 0, "too_close_to_tell": 1}, "mean_difference": 0.227, "mean_absolute_difference_as_percent_of_the_mean_size": 11.4, "mean_absolute_difference_in_changes_between_members_as_percent_of_their_mean_size": 6.3}, "CCSD(T) against ωB97M-V": {"on_each_member's_sign": {"agree": 3, "disagree": 0}, "on_each_pair's_order": {"agree": 2, "disagree": 0, "too_close_to_tell": 1}, "mean_difference": 0.227, "mean_absolute_difference_as_percent_of_the_mean_size": 11.4, "mean_absolute_difference_in_changes_between_members_as_percent_of_their_mean_size": 8.4}}}]}